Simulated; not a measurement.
{"formula": "C13H13AgN2O2S", "space_group": "P-1", "property": "band gap under pressure", "method": {"name": "r²SCAN+rVV10, from cells of slightly less and more volume with the shape and atoms relaxed, at 0 K", "program": "dft", "known_error": "In our tests of r²SCAN on nine mostly stiff crystals without moments, the gap's dE/d ln V was on average 1.0 eV from the measured one and its dE/dP 7 meV per GPa, though a soft crystal's error per GPa can be many times that."}, "notes": ["Its molecules, chains or layers are only weakly bound to one another, so the modulus, and any slope per GPa, is rough.", "The remaining notes are on the crystal's structure and ground state.", "r²SCAN+rVV10 puts Cu's and Ag's filled d levels too high, so such a compound's gap is typically 0.6 to 1.1 eV too narrow, and can close."], "caution": "Some of these results are doubtful; see the notes after them.", "structure": {"cell": {"a": 5.971, "b": 8.079, "c": 13.579, "alpha": 92.78, "beta": 94.7, "gamma": 102.02}, "sites": [["Ag", "1a", 0, 0, 0], ["Ag", "1d", 0.5, 0, 0], ["C", "2i", -0.004, 0.0983, 0.3647], ["C", "2i", 0.0122, 0.8152, 0.5454], ["C", "2i", 0.1728, 0.3722, 0.6049], ["C", "2i", 0.1876, 0.2769, 0.5092], ["C", "2i", 0.1937, 0.4656, 0.2361], ["C", "2i", 0.2092, 0.1015, 0.3292], ["C", "2i", 0.2757, 0.4638, 0.9039], ["C", "2i", 0.2953, 0.6244, 0.9478], ["C", "2i", 0.3988, 0.2763, 0.4723], ["C", "2i", 0.3668, 0.2729, 0.1248], ["C", "2i", 0.3741, 0.433, 0.172], ["C", "2i", 0.4108, 0.189, 0.3828], ["C", "2i", 0.4434, 0.4354, 0.8444], ["O", "2i", 0.0287, 0.8593, 0.1949], ["O", "2i", 0.4522, 0.9636, 0.2144], ["N", "2i", 0.1838, 0.1342, 0.1318], ["N", "2i", 0.4699, 0.7521, 0.9341], ["H", "2i", 0.0674, 0.4668, 0.5937], ["H", "2i", 0.0338, 0.3716, 0.2195], ["H", "2i", 0.1597, 0.9721, 0.6777], ["H", "2i", 0.1763, 0.8217, 0.5153], ["H", "2i", 0.1342, 0.3614, 0.9157], ["H", "2i", 0.1616, 0.5923, 0.2268], ["H", "2i", 0.0933, 0.2874, 0.6586], ["H", "2i", 0.1719, 0.6543, 0.9965], ["H", "2i", 0.25, 0.4592, 0.3144], ["H", "2i", 0.3423, 0.4383, 0.6378], ["H", "2i", 0.4352, 0.3088, 0.8114], ["H", "2i", 0.4258, 0.8101, 0.6464], ["H", "2i", 0.5555, 0.3462, 0.5141], ["S", "2i", 0.2242, 0.0009, 0.2125]], "relaxed_in": "r²SCAN+rVV10", "starting_structure": "a measured one from the Crystallography Open Database"}, "values": {"gap_slope_with_pressure_meV_per_GPa": -116, "gap_slope_with_log_volume_eV": 1.49, "least_direct_gap_slope_with_log_volume_eV": 0.16, "hydrostatic_bulk_modulus_GPa": 12.9}, "ground_state": {"method": "r²SCAN+rVV10", "program": "dft", "energy_above_hull_meV_per_atom": 230, "band_gap_eV": 2.62, "magnetic_order": "none"}, "notes_on_the_results": {"notes": ["With 2% less and more volume (steps of 0.02 in ln V), and the shape and atoms relaxed, the pressure changes by +0.28 and −0.23 GPa, which is a bulk modulus of 12.9 GPa. Each 1% of volume changes a by 0.36%, b by 0.38% and c by 0.33%, and the angles too.", "The r²SCAN+rVV10 gap changes by −30 meV when squeezed and by +29 meV when stretched, so dE/d ln V is 1.49 eV and dE/dP is −115.8 meV per GPa.", "The least direct gap changes by −4 meV when squeezed and by +3 meV when stretched, so its dE/d ln V is 0.16 eV and its dE/dP is −12.8 meV per GPa.", "A slope of under 1 eV in the volume is within the method's error, so even its sign is unsure.", "The remaining notes are on the crystal's structure and ground state.", "Its volume ends 8% smaller than in the measured structure from which it began. The calculation leaves out thermal and zero-point expansion."]}, "run_times": {"this_property": ["r²SCAN+rVV10 relaxation in a fixed cell, 11 runs (64 atoms, 80 k-points): from 35 s (1 step) to 2.5 min (9 steps) on 16 vCPUs, summing to 18 min.", "r²SCAN+rVV10 single point with band energies, 3 runs (64 atoms): from 24 s (18 k-points, bands at 54 k-points) to 28 s (18 k-points, bands at 48 k-points) on 16 vCPUs, summing to 76 s.", "Together these used 5.3 vCPU-hours."]}}